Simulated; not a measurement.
{"material": "Ru₂Si on AlSb(001)", "family": "semiconductors under one contact", "design": {"semiconductor": "AlSb", "face": "(001)", "contact": "Ru2Si"}, "name": "Ru₂Si on AlSb(001)", "semiconductor": "AlSb", "semiconductor_face": "(001)", "contact": "Ru2Si", "contact_structure": "Co₂Si type", "contact_space_group": "Pnma", "spin": "none, so any magnetic order is left out", "terminating_element": null, "segregated_element": null, "method": "Periodic cells of alternating semiconductor and contact, each with two interfaces and its own orientation of the contact, which takes the strain. The learned potential PET-MAD chose each cell's endings and arrangement. Our DFT code then relaxed all but the semiconductor's middle in r²SCAN (PAW, 480 eV). A barrier joins r²SCAN's Fermi level to the bulk's HSE06 band edges through the electrostatic potential in that middle, with spin–orbit coupling in the valence edge. It and the interface energy are means of the cell's two interfaces. The interface energy is against the bulk semiconductor and the strained contact, whose strain energy is the learned potential's, at the chemical potentials given, which are in the middle of any range that is left free, and against the pure element for any added atoms. That with no reservoir has each cell at the potentials that favour it least, of those that the two crystals allow. A relaxation has settled once its forces are under 0.12 eV/Å and the next step promises under 0.03 eV, or once they are under 0.35 eV/Å and two steps have gained under 0.03 eV.", "check_against_measurements": {"summary": "The calculated electron barriers were compared with 84 published values, for cleanly laid metals and a few silicides on 16 semiconductors, and their difference between two semiconductors under one contact was 0.42 eV off (root mean square), or 0.38 eV without two partly finished cases. Diamond, SiC, GaN and ZnO were then set aside, as their barriers had been 0.6 to 1.2 eV off in separate checks of changing the contact, and on the other eleven it was 0.30 eV off, against 0.58 eV for predicting none, with barriers that were 0.16 eV too low on average, and nearly 0.4 eV on ZnS, ZnTe and CdTe. The difference between two contacts on one III–V crystal was worse than predicting none, and so was that between two nitrides or other such compounds on Si or Ge. On Ge, counting a later comparison, six of the seven contacts that were calculated under 0.35 eV measure 0.49 to 0.60. The ordered alloys, InAs, GaSb, AlSb, AlP, BP, BAs, BeTe, CdSe, the polar faces of CdS, compound contacts on any of these but Si and Ge, hole barriers, interface energies and the effect of changing the face are unchecked.", "properties": {"electron barrier": {"bar": "missed, with an error in a change of 0.42 eV, against a bar of 0.40 and 1.50 for predicting no change, once two partly finished cases are counted", "least_change_taken_as_resolved": "0.45 eV"}}, "failed": {"a barrier's change between two contacts on one III–V crystal": "an error in a change of 0.22 eV, against a bar of 0.40 and 0.17 for predicting no change", "a barrier's change between two nitrides or other such compounds on Si or Ge": "an error in a change of 0.36 eV, against a bar of 0.40 and 0.26 for predicting no change"}}, "notes": ["every interface is clean and at 0 K; the search lets the outer 3 to 4 Å of each crystal mix, which for a reactive metal can take up most or all of the contact, as that may be only 11 Å thick", "the search is short and can miss the lowest arrangement, and the barriers have no image lowering or band bending", "the k-mesh is shifted to leave out the zone's centre, so states at a band's very edge aren't sampled; a negative barrier means that the Fermi level lies in the band, and its size is rough", "VASP supplied the band edges' small steps from the k-mesh to the true extrema, and the spin–orbit shift"], "caution": "Some of these results are doubtful; see the notes after them.", "electron_barrier_eV": 0.91, "hole_barrier_eV": 0.66, "hse06_band_gap_eV": 1.57, "interface_energy_J_per_m2": 1.19, "interface_energy_with_no_reservoir_J_per_m2": 1.28, "values_are": "means over the cells", "cells_without_a_result": 0, "barrier_standard_error_eV": 0.14, "barrier_standard_error_is": "from the 0.14 eV by which such a contact's cells usually scatter", "chemical_potentials_against_the_elements_eV": {"Al": -0.27, "Sb": -0.27, "Ru": -0.3, "Si": -0.6}, "cells": [{"contact_face": "(010)", "contact_strains_percent": [1.9, -3.7], "area_angstrom2": 114.6, "formula": "Al53Ru96Sb48Si48", "electron_barrier_eV": 0.91, "hole_barrier_eV": 0.66, "interface_energy_J_per_m2": 1.19, "rough_electron_barriers_at_the_semiconductors_upper_and_lower_faces_from_the_field_in_its_middle_eV": [0.77, 1.05], "k_mesh": [4, 2, 1], "largest_force_eV_per_angstrom": 0.064, "relaxation_settled": true, "thickest_mixed_layer_angstrom": 2.1, "contact_atoms": 144, "contact_atoms_over_3.6_angstrom_from_the_semiconductors": 103, "structure_from_the_learned_potential": {"lattice_angstrom": [[8.74, 0.0, 0.0], [0.0, 13.11, 0.0], [-1.512, 3.514, 41.317]], "species": ["Ru", "Ru", "Ru", "Ru", "Ru", "Si", "Ru", "Ru", "Si", "Ru", "Ru", "Si", "Si", "Si", "Ru", "Ru", "Si", "Ru", "Ru", "Si", "Si", "Si", "Si", "Ru", "Si", "Ru", "Si", "Ru", "Ru", "Al", "Ru", "Ru", "Ru", "Ru", "Ru", "Ru", "Al", "Al", "Al", "Al", "Ru", "Al", "Al", "Sb", "Sb", "Sb", "Sb", "Sb", "Sb", "Al", "Al", "Al", "Al", "Al", "Al", "Sb", "Sb", "Sb", "Sb", "Sb", "Sb", "Al", "Al", "Al", "Al", "Al", "Al", "Sb", "Sb", "Sb", "Sb", "Sb", "Sb", "Al", "Al", "Al", "Al", "Al", "Al", "Sb", "Sb", "Sb", "Sb", "Sb", "Sb", "Al", "Al", "Al", "Al", "Al", "Al", "Sb", "Sb", "Sb", "Sb", "Sb", "Sb", "Al", "Al", "Al", "Al", "Al", "Al", "Sb", "Sb", "Sb", "Sb", "Sb", "Sb", "Al", "Al", "Al", "Al", "Al", "Al", "Sb", "Sb", "Sb", "Sb", "Sb", "Sb", "Al", "Al", "Al", "Al", "Al", "Al", "Sb", "Sb", "Sb", "Sb", "Sb", "Sb", "Al", "Al", "Al", "Al", "Ru", "Ru", "Ru", "Ru", "Ru", "Ru", "Ru", "Si", "Ru", "Ru", "Si", "Si", "Si", "Ru", "Si", "Ru", "Ru", "Si", "Ru", "Ru", "Ru", "Si", "Si", "Ru", "Si", "Ru", "Si", "Si", "Si", "Ru", "Ru", "Ru", "Ru", "Ru", "Ru", "Ru", "Si", "Si", "Si", "Ru", "Ru", "Ru", "Ru", "Ru", "Ru", "Ru", "Ru", "Ru", "Si", "Si", "Si", "Ru", "Ru", "Ru", "Ru", "Ru", "Ru", "Si", "Si", "Si", "Ru", "Ru", "Ru", "Si", "Si", "Si", "Ru", "Ru", "Ru", "Ru", "Ru", "Ru", "Si", "Si", "Si", "Ru", "Ru", "Ru", "Ru", "Ru", "Ru", "Ru", "Ru", "Ru", "Si", "Si", "Si", "Ru", "Ru", "Ru", "Ru", "Ru", "Ru", "Si", "Si", "Si", "Ru", "Ru", "Ru", "Si", "Si", "Si", "Ru", "Ru", "Ru", "Ru", "Ru", "Ru"], "cartesian_positions_angstrom": [[4.348, 7.614, -15.071], [1.371, 12.055, -15.091], [4.34, 11.66, -15.024], [4.452, 2.567, -15.088], [7.416, 7.212, -14.938], [3.086, 0.601, -15.014], [1.586, 2.885, -14.989], [6.309, 0.66, -15.081], [6.149, 9.274, -14.941], [3.486, 5.062, -15.011], [0.508, 9.443, -14.926], [0.368, 4.954, -14.845], [8.678, 1.028, -14.913], [5.858, 5.415, -14.851], [7.226, 3.338, -14.886], [7.332, 11.342, -14.946], [2.849, 9.77, -14.817], [1.597, 6.973, -14.742], [4.513, 9.45, -13.117], [6.26, 2.1, -13.131], [0.394, 11.175, -13.109], [5.647, 11.483, -13.118], [3.068, 2.646, -13.092], [1.44, 0.794, -12.995], [3.263, 6.972, -12.964], [4.418, 0.622, -12.998], [8.726, 7.388, -12.945], [5.114, 4.173, -12.922], [7.42, 9.388, -12.884], [0.225, 3.018, -12.869], [5.707, 7.015, -12.747], [7.748, 5.23, -12.813], [2.153, 4.758, -12.689], [2.776, 11.555, -12.561], [7.286, 13.082, -12.6], [1.742, 8.934, -12.472], [4.191, 5.606, -11.059], [7.368, 11.117, -11.006], [0.51, 5.522, -10.961], [2.851, 0.512, -10.98], [4.022, 8.089, -10.824], [4.306, 10.532, -10.779], [5.435, 13.024, -10.782], [8.631, 1.18, -10.723], [6.694, 3.986, -10.595], [6.61, 8.388, -10.487], [1.373, 10.813, -10.451], [2.353, 3.627, -10.113], [1.599, 7.798, -10.04], [4.542, 4.452, -8.576], [4.189, 8.676, -8.498], [0.06, 4.304, -8.534], [3.867, 0.078, -8.497], [8.472, 8.706, -8.382], [1.01, 0.055, -8.438], [4.409, 2.244, -6.996], [4.385, 6.552, -6.916], [4.335, 10.938, -7.028], [0.032, 2.148, -6.954], [-0.036, 6.474, -6.917], [-0.019, 11.003, -6.999], [6.555, 10.925, -5.408], [6.555, 2.185, -5.408], [6.555, 6.555, -5.408], [2.185, 10.925, -5.408], [2.185, 2.185, -5.408], [2.185, 6.555, -5.408], [6.555, 0.0, -3.863], [6.555, 4.37, -3.863], [6.555, 8.74, -3.863], [2.185, 0.0, -3.863], [2.185, 4.37, -3.863], [2.185, 8.74, -3.863], [0.0, 8.74, -2.318], [0.0, 13.11, -2.318], [0.0, 4.37, -2.318], [4.37, 8.74, -2.318], [4.37, 13.11, -2.318], [4.37, 4.37, -2.318], [0.0, 10.925, -0.772], [0.0, 2.185, -0.772], [0.0, 6.555, -0.772], [4.37, 10.925, -0.772], [4.37, 2.185, -0.772], [4.37, 6.555, -0.772], [2.185, 6.555, 0.772], [2.185, 10.925, 0.772], [2.185, 2.185, 0.772], [6.555, 6.555, 0.772], [6.555, 10.925, 0.772], [6.555, 2.185, 0.772], [2.185, 8.74, 2.318], [2.185, 0.0, 2.318], [2.185, 4.37, 2.318], [6.555, 8.74, 2.318], [6.555, 0.0, 2.318], [6.555, 4.37, 2.318], [4.37, 4.37, 3.863], [4.37, 8.74, 3.863], [4.37, 13.11, 3.863], [0.0, 4.37, 3.863], [0.0, 8.74, 3.863], [0.0, 13.11, 3.863], [4.37, 6.555, 5.408], [4.37, 10.925, 5.408], [4.37, 2.185, 5.408], [0.0, 6.555, 5.408], [0.0, 10.925, 5.408], [0.0, 2.185, 5.408], [6.55, 2.165, 6.905], [6.571, 6.608, 6.97], [6.552, 10.937, 6.968], [2.175, 2.13, 6.98], [2.187, 6.546, 6.891], [2.178, 10.905, 6.954], [2.135, 8.684, 8.451], [6.643, 4.333, 8.427], [2.214, 4.39, 8.454], [6.548, 0.046, 8.52], [6.59, 8.786, 8.572], [2.169, 13.048, 8.585], [4.45, 4.411, 9.896], [4.306, 8.573, 9.983], [0.044, 4.451, 10.031], [4.392, 0.034, 10.115], [8.702, 0.153, 10.144], [0.058, 8.771, 10.193], [7.964, 6.51, 11.579], [4.365, 10.758, 11.591], [4.371, 6.395, 11.645], [0.825, 2.436, 11.644], [4.66, 2.521, 11.84], [7.867, 11.238, 11.884], [1.597, 9.925, 12.14], [1.796, 7.211, 12.227], [7.228, 1.213, 12.314], [3.504, 0.245, 12.724], [6.084, 10.215, 13.615], [6.07, 6.836, 13.652], [2.655, 2.308, 13.731], [2.87, 11.297, 13.821], [4.932, 4.181, 14.077], [8.49, 2.506, 14.098], [0.243, 6.357, 14.096], [1.582, 4.341, 14.116], [3.201, 6.171, 14.135], [7.67, 12.78, 14.149], [7.754, 8.44, 14.219], [4.408, 8.64, 14.216], [7.291, 4.609, 14.193], [5.563, 1.481, 14.166], [1.362, 0.225, 14.219], [0.164, 10.482, 14.225], [2.053, 8.616, 14.167], [5.077, 12.236, 14.341], [3.349, 13.109, 15.994], [4.358, 10.544, 16.024], [6.19, 8.647, 16.07], [4.841, 5.853, 16.012], [7.32, 10.793, 16.052], [3.051, 4.108, 16.052], [7.848, 1.325, 16.127], [1.417, 1.84, 16.174], [4.395, 2.18, 16.106], [1.961, 10.182, 16.1], [1.637, 6.355, 16.119], [7.189, 6.151, 16.167], [0.334, 4.331, 16.187], [6.552, 3.342, 16.109], [0.305, 8.35, 16.194], [0.698, 12.265, 16.233], [3.504, 7.889, 16.319], [6.078, 12.86, 16.339], [7.236, 4.701, 18.166], [1.482, 0.344, 18.217], [4.332, 9.131, 18.242], [2.926, 6.053, 18.236], [5.879, 1.73, 18.238], [0.016, 10.443, 18.156], [0.242, 6.413, 18.189], [3.2, 2.024, 18.17], [6.048, 10.779, 18.158], [8.411, 2.599, 18.198], [2.649, 11.326, 18.105], [5.47, 6.987, 18.158], [1.74, 3.942, 18.186], [4.587, 12.762, 18.209], [7.531, 8.346, 18.154], [1.954, 8.649, 18.318], [4.884, 4.295, 18.052], [7.835, 13.032, 18.303], [1.354, 1.786, 20.236], [4.3, 10.557, 20.269], [7.199, 6.201, 20.196], [1.6, 6.484, 20.238], [4.567, 1.991, 20.235], [7.46, 10.806, 20.192], [3.191, 3.96, 20.199], [5.992, 12.738, 20.256], [0.131, 8.416, 20.248], [4.843, 5.694, 20.214], [7.666, 1.395, 20.258], [1.942, 10.08, 20.25], [3.67, 7.814, 20.246], [6.476, 3.541, 20.214], [0.761, 12.153, 20.226], [0.395, 4.356, 20.215], [3.284, 13.071, 20.242], [6.203, 8.722, 20.222], [7.227, 4.744, 22.221], [1.459, 0.277, 22.222], [4.368, 9.069, 22.223], [2.934, 6.061, 22.273], [5.865, 1.683, 22.306], [0.055, 10.449, 22.3], [0.231, 6.466, 22.259], [3.205, 2.023, 22.243], [6.166, 10.783, 22.266], [8.356, 2.638, 22.218], [2.589, 11.309, 22.267], [5.5, 6.949, 22.252], [1.721, 3.929, 22.188], [4.634, 12.681, 22.294], [7.508, 8.392, 22.3], [1.968, 8.588, 22.29], [4.873, 4.241, 22.354], [7.833, 12.992, 22.296], [1.319, 1.735, 24.103], [4.309, 10.519, 24.154], [7.162, 6.14, 24.227], [1.555, 6.509, 24.313], [4.466, 2.117, 24.366], [7.454, 10.799, 24.423], [2.988, 3.997, 24.256], [5.999, 12.718, 24.323], [0.122, 8.435, 24.36], [4.807, 5.696, 24.33], [7.706, 1.287, 24.297], [1.934, 10.017, 24.272], [3.697, 7.836, 24.3], [6.606, 3.423, 24.319], [0.782, 12.134, 24.422], [0.339, 4.369, 24.211], [3.294, 13.088, 24.303], [6.193, 8.722, 24.332]]}, "structure_relaxed_in_r2scan": {"lattice_angstrom": [[8.74, 0.0, 0.0], [0.0, 13.11, 0.0], [-1.436, 3.544, 41.335]], "species": ["Ru", "Ru", "Ru", "Ru", "Ru", "Si", "Ru", "Ru", "Si", "Ru", "Ru", "Si", "Si", "Si", "Ru", "Ru", "Si", "Ru", "Ru", "Si", "Si", "Si", "Si", "Ru", "Si", "Ru", "Si", "Ru", "Ru", "Al", "Ru", "Ru", "Ru", "Ru", "Ru", "Ru", "Al", "Al", "Al", "Al", "Ru", "Al", "Al", "Sb", "Sb", "Sb", "Sb", "Sb", "Sb", "Al", "Al", "Al", "Al", "Al", "Al", "Sb", "Sb", "Sb", "Sb", "Sb", "Sb", "Al", "Al", "Al", "Al", "Al", "Al", "Sb", "Sb", "Sb", "Sb", "Sb", "Sb", "Al", "Al", "Al", "Al", "Al", "Al", "Sb", "Sb", "Sb", "Sb", "Sb", "Sb", "Al", "Al", "Al", "Al", "Al", "Al", "Sb", "Sb", "Sb", "Sb", "Sb", "Sb", "Al", "Al", "Al", "Al", "Al", "Al", "Sb", "Sb", "Sb", "Sb", "Sb", "Sb", "Al", "Al", "Al", "Al", "Al", "Al", "Sb", "Sb", "Sb", "Sb", "Sb", "Sb", "Al", "Al", "Al", "Al", "Al", "Al", "Sb", "Sb", "Sb", "Sb", "Sb", "Sb", "Al", "Al", "Al", "Al", "Ru", "Ru", "Ru", "Ru", "Ru", "Ru", "Ru", "Si", "Ru", "Ru", "Si", "Si", "Si", "Ru", "Si", "Ru", "Ru", "Si", "Ru", "Ru", "Ru", "Si", "Si", "Ru", "Si", "Ru", "Si", "Si", "Si", "Ru", "Ru", "Ru", "Ru", "Ru", "Ru", "Ru", "Si", "Si", "Si", "Ru", "Ru", "Ru", "Ru", "Ru", "Ru", "Ru", "Ru", "Ru", "Si", "Si", "Si", "Ru", "Ru", "Ru", "Ru", "Ru", "Ru", "Si", "Si", "Si", "Ru", "Ru", "Ru", "Si", "Si", "Si", "Ru", "Ru", "Ru", "Ru", "Ru", "Ru", "Si", "Si", "Si", "Ru", "Ru", "Ru", "Ru", "Ru", "Ru", "Ru", "Ru", "Ru", "Si", "Si", "Si", "Ru", "Ru", "Ru", "Ru", "Ru", "Ru", "Si", "Si", "Si", "Ru", "Ru", "Ru", "Si", "Si", "Si", "Ru", "Ru", "Ru", "Ru", "Ru", "Ru"], "cartesian_positions_angstrom": [[4.263, 7.629, -15.116], [1.299, 12.055, -15.171], [4.343, 11.613, -15.056], [4.403, 2.572, -15.12], [7.324, 7.243, -14.973], [3.079, 0.57, -15.072], [1.561, 2.858, -15.029], [6.263, 0.672, -15.076], [6.073, 9.298, -14.962], [3.419, 5.076, -15.012], [0.422, 9.427, -14.977], [0.302, 4.92, -14.898], [8.635, 1.017, -14.995], [5.799, 5.412, -14.83], [7.152, 3.321, -14.962], [7.296, 11.358, -14.993], [2.76, 9.789, -14.852], [1.49, 6.958, -14.782], [4.412, 9.471, -13.14], [6.204, 2.131, -13.145], [0.332, 11.161, -13.15], [5.676, 11.498, -13.167], [3.029, 2.607, -13.11], [1.397, 0.782, -13.086], [3.143, 6.985, -13.002], [4.411, 0.574, -13.055], [8.598, 7.385, -12.981], [5.004, 4.169, -12.911], [7.355, 9.442, -12.878], [0.135, 3.002, -12.93], [5.542, 7.046, -12.747], [7.648, 5.227, -12.899], [2.103, 4.736, -12.724], [2.667, 11.518, -12.794], [7.319, 13.145, -12.624], [1.639, 8.891, -12.552], [4.143, 5.735, -11.056], [7.314, 11.165, -10.998], [0.357, 5.366, -11.017], [2.853, 0.3, -11.079], [3.827, 8.309, -10.813], [4.639, 10.676, -10.878], [5.526, 13.212, -10.806], [8.782, 1.086, -10.748], [6.54, 4.055, -10.536], [6.506, 8.345, -10.509], [1.934, 10.55, -10.453], [2.336, 3.619, -10.147], [1.417, 7.608, -10.132], [4.47, 4.488, -8.57], [4.206, 8.706, -8.478], [0.066, 4.28, -8.519], [3.933, 0.081, -8.539], [8.426, 8.701, -8.442], [1.086, -0.032, -8.478], [4.391, 2.261, -6.993], [4.378, 6.573, -6.901], [4.368, 10.963, -6.997], [0.043, 2.084, -6.983], [-0.05, 6.48, -6.934], [0.002, 10.971, -7.023], [6.555, 10.925, -5.408], [6.555, 2.185, -5.408], [6.555, 6.555, -5.408], [2.185, 10.925, -5.408], [2.185, 2.185, -5.408], [2.185, 6.555, -5.408], [6.555, 0.0, -3.863], [6.555, 4.37, -3.863], [6.555, 8.74, -3.863], [2.185, 0.0, -3.863], [2.185, 4.37, -3.863], [2.185, 8.74, -3.863], [0.0, 8.74, -2.318], [0.0, 13.11, -2.318], [0.0, 4.37, -2.318], [4.37, 8.74, -2.318], [4.37, 13.11, -2.318], [4.37, 4.37, -2.318], [0.0, 10.925, -0.772], [0.0, 2.185, -0.772], [0.0, 6.555, -0.772], [4.37, 10.925, -0.772], [4.37, 2.185, -0.772], [4.37, 6.555, -0.772], [2.185, 6.555, 0.772], [2.185, 10.925, 0.772], [2.185, 2.185, 0.772], [6.555, 6.555, 0.772], [6.555, 10.925, 0.772], [6.555, 2.185, 0.772], [2.185, 8.74, 2.318], [2.185, 0.0, 2.318], [2.185, 4.37, 2.318], [6.555, 8.74, 2.318], [6.555, 0.0, 2.318], [6.555, 4.37, 2.318], [4.37, 4.37, 3.863], [4.37, 8.74, 3.863], [4.37, 13.11, 3.863], [0.0, 4.37, 3.863], [0.0, 8.74, 3.863], [0.0, 13.11, 3.863], [4.37, 6.555, 5.408], [4.37, 10.925, 5.408], [4.37, 2.185, 5.408], [0.0, 6.555, 5.408], [0.0, 10.925, 5.408], [0.0, 2.185, 5.408], [6.554, 2.15, 6.919], [6.566, 6.626, 6.975], [6.554, 10.95, 6.981], [2.177, 2.141, 6.976], [2.19, 6.562, 6.905], [2.183, 10.906, 6.956], [2.118, 8.699, 8.474], [6.624, 4.345, 8.405], [2.173, 4.395, 8.454], [6.588, 0.044, 8.563], [6.563, 8.806, 8.591], [2.202, 13.056, 8.568], [4.43, 4.409, 9.868], [4.283, 8.611, 10.041], [-0.003, 4.471, 10.035], [4.405, 0.036, 10.136], [8.773, 0.132, 10.176], [0.026, 8.786, 10.22], [7.966, 6.532, 11.577], [4.305, 10.789, 11.705], [4.364, 6.385, 11.607], [0.739, 2.437, 11.604], [4.607, 2.467, 11.761], [7.879, 11.28, 11.898], [1.595, 9.931, 12.167], [1.83, 7.167, 12.268], [7.13, 1.281, 12.385], [3.446, 0.239, 12.756], [6.103, 10.2, 13.648], [6.093, 6.791, 13.591], [2.546, 2.313, 13.571], [2.637, 11.422, 13.96], [4.813, 4.147, 14.105], [8.462, 2.558, 14.092], [0.25, 6.289, 14.081], [1.652, 4.358, 14.161], [3.233, 6.208, 14.177], [7.575, 12.814, 14.166], [7.758, 8.387, 14.233], [4.432, 8.612, 14.246], [7.149, 4.6, 14.203], [5.363, 1.446, 14.151], [1.236, 0.322, 14.211], [0.09, 10.457, 14.236], [2.043, 8.634, 14.179], [4.972, 12.19, 14.356], [3.351, 13.103, 16.121], [4.378, 10.528, 16.016], [6.212, 8.638, 16.088], [4.878, 5.792, 16.032], [7.299, 10.837, 16.06], [3.038, 4.125, 16.136], [7.846, 1.33, 16.107], [1.447, 1.841, 16.112], [4.399, 2.188, 16.16], [1.999, 10.146, 16.131], [1.62, 6.335, 16.139], [7.213, 6.161, 16.149], [0.328, 4.317, 16.214], [6.529, 3.346, 16.142], [0.317, 8.353, 16.194], [0.752, 12.198, 16.162], [3.504, 7.876, 16.339], [6.018, 12.868, 16.343], [7.204, 4.698, 18.142], [1.445, 0.35, 18.167], [4.33, 9.127, 18.243], [2.937, 6.1, 18.248], [5.863, 1.743, 18.273], [0.029, 10.468, 18.15], [0.245, 6.395, 18.196], [3.162, 2.042, 18.184], [6.075, 10.747, 18.146], [8.426, 2.573, 18.179], [2.642, 11.335, 18.128], [5.491, 6.966, 18.156], [1.703, 3.987, 18.194], [4.605, 12.737, 18.259], [7.55, 8.359, 18.16], [1.934, 8.648, 18.327], [4.834, 4.286, 18.15], [7.801, 13.024, 18.219], [1.371, 1.788, 20.24], [4.315, 10.56, 20.249], [7.198, 6.173, 20.194], [1.589, 6.47, 20.231], [4.53, 2.06, 20.216], [7.456, 10.771, 20.186], [3.069, 4.0, 20.214], [6.003, 12.728, 20.246], [0.106, 8.425, 20.252], [4.828, 5.691, 20.211], [7.716, 1.342, 20.225], [1.93, 10.091, 20.237], [3.664, 7.835, 20.249], [6.558, 3.497, 20.204], [0.742, 12.183, 20.204], [0.373, 4.335, 20.237], [3.285, 13.069, 20.244], [6.192, 8.69, 20.223], [7.237, 4.745, 22.221], [1.426, 0.298, 22.229], [4.353, 9.092, 22.223], [2.938, 6.107, 22.263], [5.859, 1.722, 22.26], [0.034, 10.482, 22.292], [0.244, 6.458, 22.249], [3.205, 2.036, 22.236], [6.147, 10.792, 22.266], [8.376, 2.599, 22.219], [2.582, 11.31, 22.249], [5.51, 6.956, 22.249], [1.719, 3.976, 22.231], [4.622, 12.717, 22.268], [7.518, 8.395, 22.312], [1.954, 8.616, 22.261], [4.86, 4.255, 22.233], [7.795, 12.993, 22.263], [1.361, 1.757, 24.113], [4.309, 10.525, 24.159], [7.182, 6.155, 24.225], [1.559, 6.486, 24.295], [4.483, 2.061, 24.332], [7.412, 10.816, 24.421], [3.052, 4.011, 24.243], [5.965, 12.773, 24.304], [0.142, 8.446, 24.359], [4.817, 5.702, 24.287], [7.709, 1.299, 24.26], [1.914, 10.044, 24.259], [3.676, 7.87, 24.296], [6.559, 3.455, 24.265], [0.744, 12.168, 24.401], [0.347, 4.342, 24.197], [3.269, 13.062, 24.271], [6.188, 8.714, 24.328]]}}], "notes_on_the_results": {"notes": ["in its cell the two crystals have mixed, so the interface isn't abrupt: the barrier there is that of the mixed layer found, and not of the contact's own crystal and face, and the interface energy includes the heat of that reaction, as far as this thin cell and short search let it go", "the search could add or remove atoms at the chemical potentials given, as if from a reservoir, and the interface energy includes what that gained; had the two crystals been their only source, with pure elements left over, the same cells would give 1.28 J/m², or less if those elements reacted in turn"]}, "run_times": ["structure search with the learned potential PET-MAD (245 atoms): 1,276 s on 16 vCPUs (AMD EPYC).", "r²SCAN relaxation in our DFT code (245 atoms): 1,309 s on 60 vCPUs (AMD EPYC).", "r²SCAN single point in our DFT code (245 atoms): 590 s on 60 vCPUs (AMD EPYC)."]}